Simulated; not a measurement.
{"formula": "Pb2MgSnS5", "space_group": "Cmc2_1", "property": "Bader charges", "method": {"name": "r²SCAN+rVV10, with Bader's analysis of the density", "program": "our DFT code", "known_error": "In our tests on over 100 crystals, our DFT code's and VASP's mean charges of an element differed by 0.01 e in the median, and by about 0.3 e at most, in perchlorates, where our DFT code's match a calculation with all the electrons."}, "notes": ["Sites are numbered by element in the order of the structure's list, and are given only where an element's atoms differ by 0.05 e or more.", "A Bader charge is not an oxidation state: in a salt it's usually smaller, and in an alloy it also counts how the atoms share the space.", "Our own script averages the atoms' charges, and gives any maximum of the density on a bond between two like atoms of a non-metal or metalloid to those atoms.", "The values leave out spin–orbit coupling."], "caution": "The crystal's structure or ground state is in some doubt; see the notes after the results.", "structure": {"cell": {"a": 3.858, "b": 17.72, "c": 12.533}, "sites": [["Pb", "4a", 0, 0.1409, 0], ["Pb", "4a", 0, 0.1393, 0.348], ["Mg", "4a", 0, 0.2064, 0.7091], ["Sn", "4a", 0, 0.449, 0.1092], ["S", "4a", 0, 0.0391, 0.7289], ["S", "4a", 0, 0.2948, 0.348], ["S", "4a", 0, 0.317, 0.0674], ["S", "4a", 0, 0.3473, 0.692], ["S", "4a", 0, 0.4807, 0.4511]], "relaxed_in": "r²SCAN+rVV10", "starting_structure": "a calculated one from the Alexandria database"}, "values": {"mean_charges_e": {"Pb": 1.09, "Mg": 1.7, "Sn": 1.56, "S": -1.09}, "charges_of_unlike_sites_e": {"Pb1": 1.14, "Pb2": 1.04, "S1": -0.91, "S2": -1.26, "S3": -1.21, "S4": -1.16, "S5": -0.89}, "mean_basin_volumes_Å3": {"Pb": 24.4, "Mg": 5.9, "Sn": 17.5, "S": 28.4}}, "ground_state": {"method": "r²SCAN+rVV10", "program": "our DFT code", "energy_above_hull_meV_per_atom": 49, "magnetic_order": "none"}, "notes_on_the_results": {"notes": ["The remaining notes are on the crystal's structure and ground state.", "Spin–orbit coupling narrows the gap in r²SCAN+rVV10 little, if at all. In our tests on such compounds of Pb, Bi or Po, that gap was typically 20 to 30% narrower than HSE06's, which may itself be too wide."]}, "run_times": {"this_property": ["Our DFT code, r²SCAN+rVV10 single point with Bader charges (18 atoms, 120 k-points): 30 s on 16 vCPUs (Intel Xeon)."]}}